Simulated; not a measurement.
{"formula": "Ca4YMg5", "space_group": "P4/mmm", "property": "Bader charges", "method": {"name": "r²SCAN, with Bader's analysis of the density", "program": "our DFT code", "known_error": "In our tests on over 100 crystals, our DFT code's and VASP's mean charges of an element differed by 0.01 e in the median, and by about 0.3 e at most, in perchlorates, where our DFT code's match a calculation with all the electrons."}, "notes": ["Sites are numbered by element in the order of the structure's list, and are given only where an element's atoms differ by 0.05 e or more.", "A Bader charge is not an oxidation state: in a salt it's usually smaller, and in an alloy it also counts how the atoms share the space.", "Our own script averages the atoms' charges, and gives any maximum of the density on a bond between two like atoms of a non-metal or metalloid to those atoms.", "Electrons between the atoms, as in an electride, count as an atom's unless the density has a maximum there."], "caution": "The crystal's structure or ground state is in some doubt; see the notes after the results.", "structure": {"cell": {"a": 3.908, "c": 20.017}, "sites": [["Ca", "2g", 0, 0, 0.194], ["Ca", "2g", 0, 0, 0.3982], ["Y", "1a", 0, 0, 0], ["Mg", "1d", 0.5, 0.5, 0.5], ["Mg", "2h", 0.5, 0.5, 0.0916], ["Mg", "2h", 0.5, 0.5, 0.2968]], "relaxed_in": "r²SCAN", "starting_structure": "a calculated one from the Alexandria database"}, "values": {"mean_charges_e": {"Ca": 1.2, "Y": 0.91, "Mg": -1.14}, "charges_of_unlike_sites_e": {"Mg1": -1.19, "Mg2": -1.03, "Mg3": -1.23}, "mean_basin_volumes_Å3": {"Ca": 18.3, "Y": 25.6, "Mg": 41.4}}, "ground_state": {"method": "r²SCAN", "program": "our DFT code", "energy_above_hull_meV_per_atom": 17, "magnetic_order": "ferromagnetic", "kind_of_order_is_decided_in_this_method": false}, "notes_on_the_results": {"notes": ["The remaining notes are on the crystal's structure and ground state.", "The magnetic order is undecided, since the lowest states are too close to rank with confidence. DFT often gives a metal weak moments that the real one lacks, so this one's may not be real."]}, "run_times": {"this_property": ["Our DFT code, r²SCAN single point with Bader charges (10 atoms, 324 k-points, spin-polarised): 23 s on 16 vCPUs (AMD EPYC)."]}}